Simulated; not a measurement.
{"formula": "Ga2SnF8", "space_group": "P-3m1", "property": "electric field gradients and quadrupole couplings", "method": {"name": "r²SCAN", "program": "dft", "known_error": "In our tests on 74 crystals, 83 quadrupole couplings of various elements lay typically 10% from the measured ones, and within 25% four times in five, though small ones can be far off."}, "notes": ["The gradients are for atoms at rest. Vzz is the tensor's principal value of largest size. A coupling is the size of eQVzz/h, for the isotope's tabulated quadrupole moment Q (Stone, IAEA, INDC(NDS)-0833, 2021). A site's number counts its element's sites in the structure's order.", "Spin–orbit coupling is left out, which can move the gradients at and beside Sn. In our tests it moved some heavy elements' by next to nothing, and Bi's in Bi₂Se₃ by over half.", "The remaining notes are on the crystal's structure and ground state.", "The gap of a halide in r²SCAN is typically 25 to 35% too narrow, by our tests."], "structure": {"cell": {"a": 6.868, "c": 3.85}, "sites": [["Ga", "2d", "1/3", "2/3", 0.2596], ["Sn", "1a", 0, 0, 0], ["F", "2d", "1/3", "2/3", 0.7593], ["F", "6i", 0.1821, 0.8179, 0.2604]], "relaxed_in": "r²SCAN", "starting_structure": "a calculated one from the Alexandria database"}, "values": {"sites": {"Ga": {"Vzz_1e21_V_per_m2": 4.08, "asymmetry": 0.0, "Vzz_axis": "along c (towards a neighbouring F)", "isotope": "69Ga", "quadrupole_coupling_size_MHz": 16.9, "highest_NQR_line_MHz": 8.44}, "Sn": {"Vzz_1e21_V_per_m2": 7.86, "asymmetry": 0.0}, "F1": {"Vzz_1e21_V_per_m2": 15.4, "asymmetry": 0.0}, "F2": {"Vzz_1e21_V_per_m2": 14.0, "asymmetry": 0.08}}}, "ground_state": {"method": "r²SCAN", "program": "dft", "energy_above_hull_meV_per_atom": 131, "magnetic_order": "none"}, "notes_on_the_results": {"notes": ["By Löwdin's projections, Ga's p orbital along the axis of Vzz holds 0.35 electrons, and the two across it 0.35 each on average. These counts move charge from anions to cations, so they compare only between sites with like neighbours, and to about 0.03 electron. In our tests an imbalance of under 0.2 electron followed the gradient poorly."]}, "run_times": {"this_property": ["r²SCAN single point with electric field gradients (11 atoms, 288 k-points): 10 s on 4 vCPUs (AMD EPYC).", "r²SCAN single point (11 atoms, 288 k-points): 14 s on 4 vCPUs (AMD EPYC).", "Together these used 96 vCPU-seconds."]}}